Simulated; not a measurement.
{"formula": "CaPdBN", "space_group": "P4/nmm", "property": "Seebeck coefficient against doping and temperature", "of": {"carriers": "holes"}, "method": {"name": "Boltzmann equation at a constant relaxation time, on r²SCAN's bands with spin–orbit coupling", "program": "The DFT code and BoltzTraP2 26.3.1", "known_error": "In our tests on six undoped semimetals at 300 K, it had the wrong sign in four, and missed the measured coefficients by 9 to 177 μV/K. In later tests with the DFT code on ScAs and WSi₂, whose bands overlap by over 1 eV, it had the right signs, and missed their small coefficients by up to 7 μV/K. Our only test on a doped crystal whose bands overlap by over 0.1 eV in r²SCAN was Cu₃SbSe₄, which is really a semiconductor, and there it missed measured coefficients by up to 340 μV/K."}, "notes": ["BoltzTraP2 interpolated the bands from 693 k-points that symmetry leaves distinct, and misses further points near the edges by about 1 meV.", "Each mass is that of one parabolic band with as many holes and the same conductivity or Seebeck coefficient. Those are of the holes alone, and count the undoped crystal's own among them.", "While one sign of carrier conducts, the coefficient depends on how the relaxation time changes with energy, and not on its length. The second set of values has scattering in proportion to the density of states, which in doped crystals missed measurements by more, nearly always falling short, and sometimes had the wrong sign. Among undoped semimetals it had the measured sign in CoSi, NbP, NbAs, TaAs and ScAs, but on r²SCAN's bands not in Fe₂VAl.", "Doping only moves the Fermi level in the static crystal's bands, which is crude at 10²¹ per cm³. Phonon drag and polarons are left out, and whether the crystal can be so doped or so heated isn't calculated."], "caution": "Some of these results are doubtful; see the notes after them.", "structure": {"origin_choice": 2, "cell": {"a": 3.76, "c": 7.617}, "sites": [["Ca", "2c", 0.25, 0.25, 0.3414], ["Pd", "2a", 0.75, 0.25, 0], ["B", "2c", 0.25, 0.25, 0.8323], ["N", "2c", 0.25, 0.25, 0.6538]], "relaxed_in": "r²SCAN", "starting_structure": "a calculated one from the Materials Cloud three-dimensional crystals database, as copied in the data set Massive Atomic Diversity"}, "values": {"net_doping_per_cm3": [1e+18, 1e+19, 1e+20, 1e+21], "seebeck_coefficient_microvolt_per_K": {"300 K": [-3, -2, 5, 35], "600 K": [-8, -7, 3, 55], "900 K": [-7, -7, 2, 57]}, "seebeck_coefficient_with_scattering_by_density_of_states_microvolt_per_K": {"300 K": [-1, 0, 8, 28], "600 K": [11, 12, 18, 43], "900 K": [21, 21, 26, 47]}, "seebeck_coefficient_by_axis_microvolt_per_K": {"a": {"300 K": [4, 4, 12, 36], "600 K": [2, 3, 12, 57], "900 K": [4, 5, 13, 61]}, "c": {"300 K": [-73, -73, -75, 12], "600 K": [-112, -112, -112, -29], "900 K": [-136, -136, -136, -82]}}, "conductivity_over_relaxation_time_1e18_per_ohm_m_s": {"300 K": [60, 60, 60, 100], "600 K": [74, 74, 74, 110], "900 K": [92, 92, 92, 120]}, "conductivity_over_relaxation_time_by_axis_1e18_per_ohm_m_s": {"a": {"300 K": [82, 82, 84, 150], "600 K": [100, 100, 100, 150], "900 K": [130, 130, 130, 170]}, "c": {"300 K": [15, 15, 13, 6.7], "600 K": [18, 18, 16, 8.4], "900 K": [22, 22, 21, 11]}}, "undoped_seebeck_coefficient_microvolt_per_K": {"300 K": -3, "600 K": -8, "900 K": -7}, "undoped_seebeck_coefficient_with_scattering_by_density_of_states_microvolt_per_K": {"300 K": -1, "600 K": 11, "900 K": 21}, "undoped_seebeck_coefficient_by_axis_microvolt_per_K": {"a": {"300 K": 4, "600 K": 2, "900 K": 4}, "c": {"300 K": -73, "600 K": -112, "900 K": -136}}, "undoped_conductivity_over_relaxation_time_1e18_per_ohm_m_s": {"300 K": 60, "600 K": 74, "900 K": 92}, "undoped_conductivity_over_relaxation_time_by_axis_1e18_per_ohm_m_s": {"a": {"300 K": 82, "600 K": 100, "900 K": 130}, "c": {"300 K": 15, "600 K": 18, "900 K": 22}}, "undoped_carriers_of_each_sign_per_cm3": {"300 K": 2.3e+20, "600 K": 3.2e+20, "900 K": 4.5e+20}, "fermi_level_below_the_valence_band_top_eV": {"300 K": [0.1, 0.1, 0.11, 0.25], "600 K": [0.1, 0.1, 0.12, 0.25], "900 K": [0.11, 0.11, 0.12, 0.24]}, "conductivity_mass_in_electron_masses": {"300 K": [0.26, 0.26, 0.26, 0.29], "600 K": [0.27, 0.27, 0.28, 0.29], "900 K": [0.29, 0.29, 0.29, 0.31]}, "seebeck_mass_in_electron_masses": {"300 K": [1.5, 1.5, 1.5, 1.4], "600 K": [1.4, 1.4, 1.4, 1.4], "900 K": [1.4, 1.4, 1.4, 1.3]}, "highest_power_factor_over_relaxation_time_1e10_W_per_m_K2_s": {"300 K": 12, "600 K": 32, "900 K": 37}, "doping_at_that_power_factor_per_cm3": {"300 K": 1e+21, "600 K": 1e+21, "900 K": 1e+21}, "seebeck_coefficient_at_that_power_factor_microvolt_per_K": {"300 K": 35, "600 K": 55, "900 K": 57}, "overlap_of_these_bands_eV": 0.23}, "ground_state": {"method": "r²SCAN", "program": "dft", "energy_above_hull_meV_per_atom": 11, "magnetic_order": "none"}, "notes_on_the_results": {"notes": ["The undoped crystal's own electrons and holes change the coefficient by 10 μV/K or more up to 10²⁰ per cm³ at 300 K, up to 10²¹ at 600 K and up to 10²¹ at 900 K, and the second set's often at heavier doping and lower temperature too. Those values, of which some even have their sign reversed, hang on the overlap, and on giving electrons and holes the same relaxation time. r²SCAN can close a real gap. HSE06 gives these bands no gap.", "The bands have an overlap of 0.23 eV, against an overlap of 0.22 eV without spin–orbit coupling. A narrow gap or an overlap can change much with the method, and these results with it.", "Within 0.3 eV of their top, the valence bands have maxima at a point near k = (0.21, 0.21, 0) (4 valleys). Here k is in the reciprocal axes of the conventional cell. Valleys with a barrier of under 15 meV between them count as one.", "If the real crystal has a gap, even HSE06 may leave it too narrow or closed, since the structure was relaxed without one, which can move the bonds that set it.", "The undoped values hang on the overlap, and the coefficient above all on the assumption that electrons and holes have the same relaxation time. At 600 and 900 K the two sets disagree even in its sign, so the bands alone don't settle it.", "The values without an axis are for grains of all orientations side by side. It can conduct under 5% as well along c as it does at best, so the coefficient there is of little use, and a few carriers of the other sign can set it.", "The highest power factor is sought among the dopings of 10¹⁷ to 10²¹ per cm³ that give the coefficient the carriers' own sign, and leave the Fermi level within 0.5 eV of the overlap. At 300, 600 and 900 K it is still rising at one of those limits. At 300, 600 and 900 K its coefficient is under 100 μV/K in size, so the carriers' own conduction of heat would leave a poor thermoelectric.", "The remaining notes are on the crystal's structure and ground state.", "The ground state's bands, in r²SCAN, touch or overlap only slightly, and that functional can close a real gap."]}, "run_times": {"this_property": ["r²SCAN+SOC single point with band energies, 4 runs (8 atoms, 486 k-points): from 14 s (bands at 50 k-points) to 36 s (bands at 270 k-points) on 16 vCPUs (AMD EPYC), summing to 90 s.", "BoltzTraP2, band interpolation and Boltzmann transport (8 atoms, 4 bands, 693 irreducible k-points): 21 s on 4 vCPUs (AMD EPYC).", "BoltzTraP2, band interpolation and search for valleys (8 atoms, 4 bands, 693 irreducible k-points): 20 s on 4 vCPUs (AMD EPYC).", "Together these used 27 vCPU-minutes."]}}